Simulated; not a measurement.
{"formula": "Cs2PdSe8", "space_group": "I4_1/acd", "property": "relaxed structure and ground state", "method": {"name": "r²SCAN0", "program": "dft", "in_general": "The crystal is relaxed with density functional theory in a plane-wave PAW code, using r²SCAN0, a hybrid of r²SCAN with a quarter of exact exchange, with spin. DFT starts from a learned potential's guess (PET-MAD or PET-OMat) where that lies near the starting structure, and from the starting structure too where the guess goes far. A few collinear magnetic orders are tried wherever a moment survives, and the relaxation keeps the starting symmetry unless such an order lowers it. All this is at 0 K, for perfectly ordered crystals, without zero-point energy, spin–orbit coupling, a Hubbard U or long-range dispersion forces. Here r²SCAN relaxes each crystal first and searches its magnetic orders. r²SCAN0 then relaxes it again on a coarser k-mesh, and its energy is corrected to the usual mesh by the change that r²SCAN shows between the two. In HSE06, where we tested it, that leaves an error of about 2 meV per atom in an insulator, and up to 20 in a metal. Where both functionals give a crystal no moments and a gap of over 0.15 eV, and r²SCAN shows that the coarser mesh displaces its structure, that is corrected in the same way.", "caveats": ["Here k is in the reciprocal axes of the conventional cell. r²SCAN0 is meant for wide gaps. In our tests, those that it put under 5 eV were 0.8 eV too wide on average."]}, "structure": {"origin_choice": 2, "cell": {"a": 15.159, "c": 13.141}, "sites": [["Cs", "16f", 0.1177, 0.3677, 0.125], ["Pd", "8a", 0, 0.25, 0.375], ["Se", "32g", 0.0295, 0.0919, 0.8822], ["Se", "32g", 0.091, 0.004, 0.3393]], "relaxed_in": "r²SCAN0", "starting_structure": "a calculated one from the Materials Project", "before_relaxation": {"space_group": "I4_1/acd", "origin_choice": 2, "cell": {"a": 15.221, "c": 13.165}, "sites": [["Cs", "16f", 0.1156, 0.3656, 0.125], ["Pd", "8a", 0, 0.25, 0.375], ["Se", "32g", 0.0289, 0.0917, 0.8841], ["Se", "32g", 0.0928, 0.0047, 0.3404]]}}, "values": {"volume_Å3_per_atom": 34.31, "density_g_per_cm3": 4.42, "formation_energy_eV_per_atom": -0.643, "band_gap_eV": 3.02, "least_direct_gap_eV": 3.02, "magnetic_order": "none"}, "notes_on_the_results": {"notes": ["Relaxed Cs₂PdSe₈: space group I4_1/acd, 44 atoms in the primitive cell, 34.31 Å³ per atom, 4.42 g/cm³", "Neighbours: Cs has 10 Se at 3.65 to 4.25 Å and 2 Pd at 4.14 Å [2 more Se at 4.66 Å]. Pd has 4 Se at 2.44 Å [PdSe₄ square]. Se1 has 1 Se at 2.33 Å, 1 Pd at 2.44 Å (Se–Se–Pd 114°) and 3 Cs (1 at 3.65, 1 at 3.69 and 1 at 3.94 Å). Se2 has 2 Se at 2.33 and 2.35 Å (106° apart) and 2 Cs at 3.81 and 4.25 Å.", "Formation energy: −0.643 eV per atom, from bcc Cs (space group Im-3m), fcc Pd (space group Fm-3m, ferromagnetic in the lowest state that our search found in r²SCAN0, unlike the real metal) and trigonal Se (space group P3_121).", "Magnetism: no moments.", "r²SCAN had relaxed the crystal to 34.61 Å³ per atom.", "Band gap (r²SCAN0): 3.02 eV, direct, at the zone-boundary point k = (1, 0, 0). On this structure r²SCAN's gap is 1.52 eV, and direct. Here k is in the reciprocal axes of the conventional cell. r²SCAN0 is meant for wide gaps. In our tests, those that it put under 5 eV were 0.8 eV too wide on average."]}, "run_times": {"this_calculation": ["The learned potential PET-MAD, first guess at the structure, which DFT may not use (44 atoms): 11 s on 4 vCPUs (Intel Xeon).", "r²SCAN single point, 3 runs (44 atoms): from 23 s to 68 s (both of those: 3×3×3 k-mesh) on 16 vCPUs (Intel Xeon), summing to 2.1 min.", "r²SCAN single point (44 atoms, 4 k-points): 24 s on 4 vCPUs (AMD EPYC).", "r²SCAN relaxation (44 atoms, 2×2×2 k-mesh, 5 steps): 56 s on 16 vCPUs (Intel Xeon).", "r²SCAN0 relaxation (44 atoms, 4 k-points, 6 steps): 2.5 min on 32 vCPUs (AMD EPYC).", "r²SCAN single point with band energies, 2 runs (44 atoms, 2×2×2 k-mesh): 15 s (bands at 3 k-points) and 50 s (bands at 10 k-points) on 16 vCPUs.", "r²SCAN0 single point (44 atoms, 4 k-points): 69 s on 32 vCPUs (AMD EPYC).", "Together these used 3.1 vCPU-hours."]}}